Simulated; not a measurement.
{"formula": "Li15Nb16O48", "space_group": "R3", "property": "magnetic moments under pressure", "method": {"name": "r²SCAN, from cells of slightly less and more volume with the shape and atoms relaxed, at 0 K", "program": "dft", "known_error": "In our tests of r²SCAN on three strongly magnetic metals, the net moment's fall with pressure was within 12% of the measured one in two of them, but three times too small in YFe₂, and in 29 crystals whose d ln m/d ln V was 1 or more, another meta-GGA found no magnetic order in half, and typically differed by a factor of two in the rest."}, "notes": ["The remaining notes are on the crystal's structure and ground state.", "Without a U, r²SCAN can turn an insulating oxide or halide with moments into a metal.", "r²SCAN can give a metal moments that are too large, or that the real one lacks, and can choose the wrong order."], "caution": "Some of these results are doubtful; see the notes after them.", "structure": {"cell": {"a": 10.285, "c": 27.79}, "sites": [["Li", "3a", 0, 0, 0], ["Li", "3a", 0, 0, 0.2489], ["Li", "3a", 0, 0, 0.4978], ["Li", "9b", 0.0004, 0.4997, 0.248], ["Li", "9b", 0.0021, 0.5014, 0.7472], ["Li", "9b", 0.003, 0.5005, 0.9971], ["Li", "9b", 0.1654, 0.3316, 0.8311], ["Nb", "3a", 0, 0, 0.1393], ["Nb", "3a", 0, 0, 0.389], ["Nb", "3a", 0, 0, 0.6391], ["Nb", "3a", 0, 0, 0.8885], ["Nb", "9b", 0.0017, 0.5009, 0.6391], ["Nb", "9b", 0.0067, 0.5042, 0.3885], ["Nb", "9b", 0.1671, 0.334, 0.2224], ["Nb", "9b", 0.1656, 0.3324, 0.4723], ["O", "9b", 0.0033, 0.3152, 0.0234], ["O", "9b", 0.0043, 0.6893, 0.2736], ["O", "9b", 0.003, 0.6896, 0.7733], ["O", "9b", 0.005, 0.1898, 0.2742], ["O", "9b", 0.005, 0.3156, 0.5245], ["O", "9b", 0.0052, 0.8147, 0.0244], ["O", "9b", 0.0052, 0.8161, 0.5238], ["O", "9b", 0.0102, 0.2033, 0.775], ["O", "9b", 0.0151, 0.851, 0.6878], ["O", "9b", 0.0163, 0.1602, 0.4408], ["O", "9b", 0.0173, 0.1612, 0.9404], ["O", "9b", 0.0172, 0.8553, 0.1905], ["O", "9b", 0.1695, 0.0223, 0.1064], ["O", "9b", 0.1713, 0.0227, 0.6066], ["O", "9b", 0.1716, 0.1484, 0.3572], ["O", "9b", 0.172, 0.1489, 0.857]], "relaxed_in": "r²SCAN", "starting_structure": "a calculated one from the Materials Project"}, "values": {"log_moment_slope_with_log_volume": null, "hydrostatic_bulk_modulus_GPa": 111}, "ground_state": {"method": "r²SCAN", "program": "dft", "energy_above_hull_meV_per_atom": 24, "magnetic_order": "ferromagnetic"}, "notes_on_the_results": {"notes": ["With 2% less and more volume (steps of 0.02 in ln V), and the shape and atoms relaxed, in the same magnetic order, the pressure changes by +2.34 and −2.10 GPa, which is a bulk modulus of 111 GPa. Each 1% of volume changes a by 0.37% and c by 0.26%.", "The moments are too weak for a slope, at 0.017 μB per atom. From the squeezed cell to the stretched one, the integral of the spin density's size is 0.017, 0.017 and 0.017 μB per atom.", "Its elastic constants didn't settle whether the structure is mechanically stable, and these results are for it with its symmetry kept.", "The remaining notes are on the crystal's structure and ground state.", "The ground state's Fermi level lies less than 0.1 eV below a gap of about 3.9 eV, with 1 hole between them for every 79 atoms. A functional without exact exchange, or a high symmetry, can spread out a carrier that the real crystal traps."]}, "run_times": {"this_property": ["r²SCAN relaxation in a fixed cell, 5 runs (79 atoms, 5×5×5 k-mesh, spin-polarised): from 5.8 min (4 steps) to 9.0 min (6 steps) on 16 vCPUs (AMD EPYC), summing to 38 min."]}}